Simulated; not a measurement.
{"formula": "Ga4SnTe7", "space_group": "Pmn2_1", "property": "relaxed structure and formation energy", "method": {"name": "r²SCAN+rVV10", "program": "dft"}, "notes": ["A learned potential took the relaxation's first steps, and DFT finished it. No distortion of lower symmetry was looked for, except any that an order of spins or orbitals brings, so the crystal may be unstable against one.", "The values with spin–orbit coupling rest on a further run, with no atom moved. All the others leave it out.", "The hull is built from a list of measured and predicted phases of these elements, in the same method. Most of those were relaxed by a learned potential and then loosely by DFT, which in a few left the potential's cell as it was.", "A label such as Ga1 counts that element's sites, in the structure's order.", "The formation energy is relative to α-Ga, grey Sn and trigonal Te.", "Without spin–orbit coupling, a narrow gap in r²SCAN+rVV10 of a compound of Sb, Te, Hg or Tl can be too wide as well as too narrow."], "structure": {"cell": {"a": 16.445, "b": 7.137, "c": 6.787}, "sites": [["Ga", "4b", 0.1252, 0.1621, 0], ["Ga", "4b", 0.2477, 0.6776, 0.0055], ["Sn", "2a", 0, 0.4601, 0.5437], ["Te", "2a", 0, 0.3727, 0.1033], ["Te", "4b", 0.1164, 0.8264, 0.135], ["Te", "4b", 0.1167, 0.1521, 0.6086], ["Te", "4b", 0.2364, 0.6772, 0.6134]], "relaxed_in": "r²SCAN+rVV10", "before_relaxation": {"source": "a calculated one from the Alexandria database", "space_group": "Pmn2_1", "cell": {"a": 16.747, "b": 7.3, "c": 6.91}, "sites": [["Ga", "4b", 0.1252, 0.1633, 0], ["Ga", "4b", 0.2474, 0.6781, 0.007], ["Sn", "2a", 0, 0.4465, 0.5397], ["Te", "2a", 0, 0.3724, 0.1011], ["Te", "4b", 0.1173, 0.8298, 0.1353], ["Te", "4b", 0.1181, 0.1491, 0.6095], ["Te", "4b", 0.2377, 0.6743, 0.615]]}}, "values": {"formation_energy_eV_per_atom": -0.338, "energy_above_hull_meV_per_atom": 33, "cohesive_energy_eV_per_atom": 3.1, "band_gap_eV": 1.14, "gap_is_direct": true, "least_direct_gap_eV": 1.14, "density_g_per_cm3": 5.38, "volume_Å3_per_atom": 33.19, "magnetic_order": "none", "formation_energy_with_spin_orbit_eV_per_atom": -0.33, "band_gap_with_spin_orbit_eV": 1.04, "least_direct_gap_with_spin_orbit_eV": 1.13, "dimensions_of_bonding": 3, "is_polar": true, "nearest_neighbours_Å": {"Ga–Te": 2.56, "Sn–Te": 2.95}, "neighbours": {"Ga1 and Ga2": "4 Te at 2.56 to 2.67 Å [GaTe₄ tetrahedron, angles 104 to 116°]", "Sn": "3 Te (2 at 2.95 and 1 at 3.05 Å) [SnTe₃ trigonal pyramid]", "Te1 and Te3": "2 Ga at 2.64 to 2.66 Å (102° apart) and 1 Sn at 2.95 to 3.05 Å", "Te2": "2 Ga at 2.56 and 2.57 Å (102° apart)", "Te4": "3 Ga (1 at 2.65, 1 at 2.66 and 1 at 2.67 Å)"}, "lowest_mixture_of_other_formulas": [{"formula": "Ga6SnTe10", "space_group": "C2", "share_of_atoms": 0.944, "formation_energy_eV_per_atom": -0.376, "structure_is_from": "the Materials Project"}, {"formula": "SnTe", "space_group": "Fm-3m", "share_of_atoms": 0.056, "formation_energy_eV_per_atom": -0.283, "structure_is_from": "the Materials Project"}], "energy_above_that_mixture_meV_per_atom": 33}, "notes_on_the_results": {"notes": ["Through its 4 Te, Ga1 shares corners with 5 Ga (Ga–Te–Ga 102 to 104°) and 2 Sn. Through its 4 Te, Ga2 shares corners with 6 Ga (Ga–Te–Ga 102 to 106°) and 1 Sn. Through its 3 Te, Sn shares corners with 6 Ga.", "Another structure of this formula, one built by analogy with a form of Ga₄SnSe₇, in space group Pc, lies 19 meV per atom below the crystal. That structure has a formation energy of −0.356 eV per atom and 33.4 Å³ per atom, and is listed with 24 atoms in its primitive cell. On its own mesh of k-points, that structure's gap is 1.3 eV in r²SCAN+rVV10.", "No moments survive from a start with parallel spins.", "The band gap is direct, at the zone-boundary point k = (0, 0.5, 0). The valence bands are as high at a point near k = (0, 0.33, 0), to within 0.01 eV. Here k is in the reciprocal axes of the conventional cell."], "on_the_method": {"known_error": "On compounds with a large volume per atom in our tests, it missed measured formation enthalpies by 0.06 eV per atom and volumes by 1.7% on average. Its competing phases and elements may have used any of our builds. Put on one zero, their energies agreed within 0.13 meV per atom in nine of ten, but about one magnetic run in fifty ended in another state."}}, "run_times": {"relaxation_and_ground_state": ["The learned potential PET-MAD, first guess at the structure, which DFT may not use (24 atoms): 16 s on 4 vCPUs (AMD EPYC).", "r²SCAN+rVV10 single point, 2 runs (24 atoms): 14 s (12 k-points, spin-polarised) and 56 s (60 k-points) on 16 vCPUs.", "r²SCAN+rVV10 single point (24 atoms, 8 k-points): 34 s on 4 vCPUs (AMD EPYC).", "r²SCAN+rVV10 relaxation (24 atoms, 12 k-points, 7 steps): 37 s on 16 vCPUs (Intel Xeon).", "r²SCAN+rVV10 single point with band energies, 3 runs (24 atoms, 18 k-points): from 27 s (bands at 7 k-points) to 59 s (bands at 31 k-points) on 16 vCPUs, summing to 2.1 min.", "r²SCAN+rVV10+SOC single point with band energies (24 atoms, 8 k-points, bands at 12 k-points): 42 s on 16 vCPUs (AMD EPYC).", "Together these used 77 vCPU-minutes."]}}